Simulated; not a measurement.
{"formula": "Mn5V4O12", "space_group": "C2/c", "property": "Bader charges", "method": {"name": "r²SCAN+U (U = 1.7 eV on Mn and 1 eV on V), with Bader's analysis of the density", "program": "our DFT code", "known_error": "In our tests on over 100 crystals, our DFT code's and VASP's mean charges of an element differed by 0.01 e in the median, and by about 0.3 e at most, in perchlorates, where our DFT code's match a calculation with all the electrons."}, "notes": ["Sites are numbered by element in the order of the structure's list, and are given only where an element's atoms differ by 0.05 e or more.", "A Bader charge is not an oxidation state: in a salt it's usually smaller, and in an alloy it also counts how the atoms share the space.", "Our own script averages the atoms' charges, and gives any maximum of the density on a bond between two like atoms of a non-metal or metalloid to those atoms.", "The remaining notes are on the crystal's structure and ground state.", "In our tests on oxides, the gap in r²SCAN with a U missed measured ones by 0.5 eV on average, and was about as often too wide as too narrow.", "r²SCAN+U can choose the wrong magnetic order, or give one to a crystal that really has none."], "structure": {"cell": {"a": 8.459, "b": 8.835, "c": 13.245, "beta": 109.04}, "sites": [["Mn", "4e", 0, 0.8827, 0.25], ["Mn", "8f", 0.1649, 0.497, 0.3337], ["Mn", "8f", 0.1625, 0.3801, 0.583], ["V", "4a", 0, 0, 0], ["V", "4c", 0.25, 0.25, 0], ["V", "8f", 0.0842, 0.2457, 0.1666], ["O", "8f", 0.0088, 0.2277, 0.0056], ["O", "8f", 0.0726, 0.4796, 0.1774], ["O", "8f", 0.1011, 0.0133, 0.1587], ["O", "8f", 0.1478, 0.2475, 0.325], ["O", "8f", 0.1872, 0.2492, 0.8424], ["O", "8f", 0.2529, 0.0201, 0.012]], "relaxed_in": "r²SCAN+U (U = 1.7 eV on Mn and 1 eV on V)", "starting_structure": "a calculated one from the Materials Project"}, "values": {"mean_charges_e": {"Mn": 1.62, "V": 1.94, "O": -1.32}, "charges_of_unlike_sites_e": {"Mn1": 1.5, "Mn2": 1.79, "Mn3": 1.5, "O1": -1.34, "O2": -1.29, "O3": -1.31, "O4": -1.34, "O5": -1.34, "O6": -1.32}, "mean_basin_volumes_Å3": {"Mn": 10.4, "V": 7.9, "O": 12.5}}, "ground_state": {"method": "r²SCAN+U", "program": "our DFT code", "energy_above_hull_meV_per_atom": 10, "magnetic_order": "ferrimagnetic"}, "run_times": {"this_property": ["Our DFT code, r²SCAN+U single point with Bader charges (42 atoms, 108 k-points, spin-polarised): 4.5 min on 16 vCPUs (Intel Xeon)."]}}